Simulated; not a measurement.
{"formula": "FePd6Sn", "space_group": "P4/mmm", "property": "relaxed structure and formation energy", "method": {"name": "r²SCAN", "program": "dft", "known_error": "On magnetic metals in our tests, it missed measured formation enthalpies by 0.08 eV per atom and volumes by 2% on average. Its competing phases and elements may have used any of our builds. Put on one zero, their energies agreed within 0.13 meV per atom in nine of ten, but about one magnetic run in fifty ended in another state."}, "notes": ["A learned potential took the relaxation's first steps, and DFT finished it. No distortion of lower symmetry was looked for, except any that an order of spins or orbitals brings, so the crystal may be unstable against one.", "The values with spin–orbit coupling rest on a further run, with no atom moved and the spins started along c. All the others leave it out.", "The hull is built from a list of measured and predicted phases of these elements, in the same method. Most of those were relaxed by a learned potential and then loosely by DFT, which in a few left the potential's cell as it was.", "In our tests the cohesive energies of 22 transition metals missed by 0.4 eV per atom on average, and a compound carries its elements' errors in proportion.", "The states at the Fermi level are averaged over about 0.1 eV.", "A label such as Pd1 counts that element's sites, in the structure's order.", "Our list of phases has no other structure of this formula, so none was compared.", "r²SCAN puts the magnetic metals Cr, Fe and Co too low in energy beside many of their compounds, so one that has been made can seem unstable, most of all where that element is among its competing phases. In our tests, the formation energies of CoSb, Co₂P, Zr₂Co, HfCo₂, FeGe, FeSi and Cr₃Si lay about 0.1 to 0.2 eV per atom above measured ones, but those of Pt's alloys with Cr or Fe (CrPt₃, FePt, FePt₃ and Fe₃Pt) lay about as far below. r²SCAN puts grey tin, the reference for Sn, about 0.1 eV per atom too far below white tin, the metal (against the real difference in Mehl et al., arXiv:2010.07168). So a metal's formation energy can be about 0.1 eV too high for each Sn atom, as our fit to measured intermetallics also finds, with a wide scatter. That changes its energy above the hull only where elemental Sn is a competing phase.", "r²SCAN can give a metal moments that are too large, or that the real one lacks, and can choose the wrong order."], "structure": {"cell": {"a": 3.95, "c": 7.805}, "sites": [["Fe", "1a", 0, 0, 0], ["Pd", "1c", 0.5, 0.5, 0], ["Pd", "1d", 0.5, 0.5, 0.5], ["Pd", "4i", 0, 0.5, 0.2394], ["Sn", "1b", 0, 0, 0.5]], "relaxed_in": "r²SCAN", "before_relaxation": {"source": "a calculated one from the Alexandria database", "space_group": "P4/mmm", "cell": {"a": 3.984, "c": 7.866}, "sites": [["Fe", "1a", 0, 0, 0], ["Pd", "1c", 0.5, 0.5, 0], ["Pd", "1d", 0.5, 0.5, 0.5], ["Pd", "4i", 0, 0.5, 0.2391], ["Sn", "1b", 0, 0, 0.5]]}}, "values": {"formation_energy_eV_per_atom": -0.31, "energy_above_hull_meV_per_atom": 20, "cohesive_energy_eV_per_atom": 4.38, "band_gap_eV": 0.0, "states_at_fermi_level_per_eV_per_atom": 0.55, "unenhanced_sommerfeld_coefficient_mJ_per_K2_per_mol_of_atoms": 1.31, "density_g_per_cm3": 11.09, "volume_Å3_per_atom": 15.22, "magnetic_order": "antiferromagnetic", "kind_of_order_is_decided_in_this_method": true, "net_moment_μB_per_formula_unit": 0.0, "formation_energy_with_spin_orbit_eV_per_atom": -0.306, "band_gap_with_spin_orbit_eV": 0.0, "states_at_fermi_level_with_spin_orbit_per_eV_per_atom": 0.55, "dimensions_of_bonding": 3, "is_polar": false, "nearest_neighbours_Å": {"Fe–Pd": 2.72, "Pd–Pd": 2.72, "Pd–Sn": 2.79}, "neighbours": {"Fe": "12 Pd (8 at 2.72 and 4 at 2.79 Å) [cuboctahedron]", "Pd1": "8 Pd at 2.72 Å and 4 Fe at 2.79 Å [cuboctahedron]", "Pd2": "4 Sn at 2.79 Å and 8 Pd at 2.83 Å [cuboctahedron]", "Pd3": "2 Fe at 2.72 Å, 8 Pd (2 at 2.72, 4 at 2.79 and 2 at 2.83 Å) and 2 Sn at 2.83 Å [cuboctahedron]", "Sn": "12 Pd (4 at 2.79 and 8 at 2.83 Å) [cuboctahedron]"}, "shortest_distances_of_other_pairs_Å": {"Fe–Sn": 3.9, "Fe–Fe": 3.95, "Sn–Sn": 3.95}, "lowest_mixture_of_other_formulas": [{"formula": "Pd3Sn", "space_group": "Pm-3m", "share_of_atoms": 0.5, "formation_energy_eV_per_atom": -0.5, "structure_is_from": "the Materials Project"}, {"formula": "Fe2Pd7", "space_group": "Fmmm", "share_of_atoms": 0.375, "formation_energy_eV_per_atom": -0.157, "structure_is_by_analogy": true}, {"formula": "FePd2", "space_group": "I4/mmm", "share_of_atoms": 0.125, "formation_energy_eV_per_atom": -0.161, "structure_is_from": "Alexandria"}], "energy_above_that_mixture_meV_per_atom": 20}, "notes_on_the_results": {"notes": ["The formation energy is relative to ferromagnetic bcc Fe, fcc Pd (ferromagnetic in r²SCAN, unlike the real metal; the moments lower that metal by about 10 meV per Pd atom) and grey Sn."]}, "run_times": {"relaxation_and_ground_state": ["The learned potential PET-OMat, first guess at the structure, which DFT may not use (8 atoms): 10 s on 4 vCPUs (AMD EPYC).", "r²SCAN single point, 10 runs: from 9 s (8 atoms, 64 k-points, spin-polarised) to 34 s (8 atoms, 810 k-points, spin-polarised) on 4 vCPUs (AMD EPYC), summing to 3.7 min.", "r²SCAN single point, 4 runs (16 atoms, spin-polarised): from 11 s (200 k-points, light settings) to 25 s (392 k-points) on 16 vCPUs (AMD EPYC), summing to 68 s.", "r²SCAN relaxation (8 atoms, 294 k-points, spin-polarised, 4 steps): 10 s on 16 vCPUs (AMD EPYC).", "r²SCAN single point with band energies (16 atoms, 392 k-points, bands at 111 k-points, spin-polarised): 35 s on 16 vCPUs (AMD EPYC).", "r²SCAN single point with density of states (16 atoms, 98 k-points, 784-point k-mesh for the density of states, spin-polarised): 23 s on 16 vCPUs (AMD EPYC).", "r²SCAN+SOC single point with density of states (16 atoms, 98 k-points, 784-point k-mesh for the density of states): 79 s on 16 vCPUs (AMD EPYC).", "Together these used 73 vCPU-minutes."]}}